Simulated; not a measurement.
{"formula": "La2GaSbO7", "space_group": "Imma", "property": "refractive index and optical absorption", "method": {"name": "r²SCAN by independent particles, moved to HSE06's gap, without excitons, local fields, phonons or spin–orbit coupling", "program": "dft", "known_error": "In our tests on 54 crystals with direct gaps over 1.2 eV, it missed the refractive index measured below the gap by 3% on average, while Abbe numbers were about a quarter too high, and absorption near the edge was often only half the measured."}, "notes": ["If p, d or f levels of Sb form a band edge, spin–orbit coupling mixes them, which can brighten a weak or forbidden transition, though not one that parity forbids, and can shrink the spread between polarisations. r²SCAN misplaces the f levels of La, so the transitions from or to them are unreliable.", "The onsets share the error of HSE06's gap. In our tests on 31 oxides and halides of Zn, Cd, Ga, In, Ge, Sn or Sb, HSE06's gap was nearly always narrower than the measured one, by 0.55 eV on average.", "The remaining notes are on the crystal's structure and ground state.", "The gap in r²SCAN is typically 20 to 30% too narrow, by our tests."], "values": {"refractive_index_at_long_wavelengths": 2.0, "electronic_permittivity": 3.98, "refractive_index_at_589_nm": 2.03, "refractive_index_at_589_nm_by_polarisation": {"along a": 2.05, "along b": 2.02, "along c": 2.03}, "birefringence_at_long_wavelengths": 0.027, "birefringence_at_589_nm": 0.029, "abbe_number": 37, "onset_of_direct_absorption_at_1_per_μm_eV": 4.21, "onset_above_band_gap_eV": 0.27, "onset_of_direct_absorption_at_10_per_μm_eV": 5.23, "direct_absorption_at_589_nm_per_μm": 0, "efficiency_of_an_ideal_solar_cell_0.5_μm_thick_by_direct_absorption_percent": 0.0}, "structure": {"cell": {"a": 7.402, "b": 7.509, "c": 10.539}, "sites": [["La", "4a", 0, 0, 0], ["La", "4c", 0.25, 0.25, 0.25], ["Ga", "4d", 0.25, 0.25, 0.75], ["Sb", "4b", 0, 0, 0.5], ["O", "4e", 0, 0.25, 0.1258], ["O", "4e", 0, 0.25, 0.4267], ["O", "4e", 0, 0.25, 0.8265], ["O", "16j", 0.1969, 0.045, 0.6244]], "relaxed_in": "r²SCAN", "starting_structure": "a guess, made by putting other elements into another crystal's structure, and relaxing or resizing it with learned potentials"}, "ground_state": {"method": "r²SCAN", "program": "dft", "energy_above_hull_meV_per_atom": 22, "magnetic_order": "none"}, "notes_on_the_results": {"notes": ["Every transition is moved up by 0.97 eV, which makes the least direct gap 3.94 eV, as in HSE06. That is also its band gap.", "The transition across r²SCAN's least direct gap, at Γ, is weak: its Kane energy 2|p|²/m is 0.72 eV, as a mean over polarisations (0.00 along a, 2.1 along b and 0.00 along c). The first transition at that point whose mean Kane energy is 1 eV or more lies 0.65 eV higher.", "Some polarisation reaches 1 per μm at 3.98 eV, and at 4.59 eV all of them do, a spread of 0.61 eV. By axis, it is first reached at 4.59 eV along a, 3.98 eV along b and 4.25 eV along c.", "Up to 11 eV, the mean ε₂, smoothed, has a peak of 5.4 at 9.8 eV."]}, "run_times": {"this_property": ["HSE06 single point with band energies (22 atoms, 3×3×3 k-mesh, bands at 6 k-points): 47 s on 16 vCPUs (AMD EPYC).", "r²SCAN single point with independent-particle optics, 2 runs (22 atoms, 72 k-points): 27 s (1 k-point for the optics, 83 empty bands) and 8.3 min (112 empty bands) on 4 vCPUs (AMD EPYC).", "Together these used 48 vCPU-minutes."]}}